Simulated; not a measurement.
{"material": "amorphous SiO₂/largely crystalline HfO₂ with an oxide layer of 75% P and 25% La", "family": "dipole layers between amorphous silica and largely crystalline hafnia", "design": {"dopant": "La", "codopant": "P", "share": 75}, "added_cations_1e14_per_cm2": {"La": 1.81, "P": 5.44}, "method": "Learned potentials made this structure. NEP89 quenched the two films, and PET-MAD relaxed them, and then, with every mass set to 25 u, melted the middle of the stack at 5000 K, held it at 3200 K for 4.5 ps, cooled it to 1400 K in 9 ps and then to 100 K, and relaxed it. r²SCAN at 500 eV (PAW, Γ point, dipole correction) then relaxed it for up to 12 steps, towards 0.12 eV/Å. Atoms tagged 0 stayed where the potentials put them, and those tagged 2 moved as one body. The undoped stacks' and crystalline oxides' values were calculated beforehand in the DFT code, with the same PAW files. A threshold shift is the vacuum step of a blank, which is the same stack with a layer of HfO₂, less this stack's. In trials with P alone, no chain of bonds joined the silica to the hafnia in 3 of 16 cells. The shift of such a cell is that of two separate faces with the oxide between them, and not of a bonded gate stack.", "check_against_measurements": "This method missed its check: for six elements, differences between mean shifts were 0.32 V off, where 0.25 was allowed and predicting no change gives 0.44. That supports a large change's direction, and not its size. The other quantities are unchecked. No measured shift was compared for P.", "limits": "There is no silicon channel, gate metal or fixed charge, and the layer was put at the interface by hand. The potentials have no explicit long-range electrostatics. PET-MAD's energies favour large dipoles more than r²SCAN's do, so it probably exaggerates differences between layers. The slab's free faces can set its gap. The melt's height is fixed by an assumed volume for each oxide, which the added thickness mostly repeats.", "note": "This is one small glass. Its step scatters from glass to glass by 0.6 to 1.2 V, depending on the layer, so only the mean of many is a prediction. A state's shares are as the DFT code divides it among the atoms, and another division would give other shares.", "zero_of_the_shifts": "The blank only adds HfO₂ to HfO₂, which should shift nothing, yet its vacuum step lies 0.26 ± 0.05 V from that of the stack with no layer, for an unknown cause. So the zero of these shifts is unsure by about that much, and those from the blank were mostly more negative than the measured ones.", "threshold_shift_of_all_cells_V": {"mean": -0.51, "standard_error": 0.103, "cells": 127, "mean_from_the_stack_with_no_layer": -0.246}, "r2SCAN": {"vacuum_step_hafnia_less_silica_eV": -1.354, "slab_gap_eV": 3.891, "highest_filled_state_shares": {"Si": 0.0, "O": 0.95, "Hf": 0.04, "P": 0.01, "La": 0.0}, "lowest_empty_state_shares": {"Si": 0.0, "O": 0.4, "Hf": 0.6, "P": 0.0, "La": 0.0}, "threshold_shift_V": -0.34, "largest_force_left_eV_per_angstrom": 0.105, "dopants": {"La": {"effective_coordination_number": 4.47, "oxygen_bond_angstrom": 2.358, "share_of_its_oxygens_on_Si": 0.22, "share_of_its_oxygens_on_Hf": 0.22}, "P": {"effective_coordination_number": 3.89, "oxygen_bond_angstrom": 1.534, "share_of_its_oxygens_on_Si": 0.17, "share_of_its_oxygens_on_Hf": 0.52}}, "Si_O_Si_bridges": 45, "oxygens_on_one_Si": 6, "O_O_bonds": 0}, "structure_from_the_learned_potentials": {"cell_angstrom": [10.5, 10.5, 30.0], "elements": "Si O O O O O Si O O O O O Si Si O Si O O O Si O O O Si O Si Si Si O O Si Si O Si Si Si O O O Si Si O Si O O Si O O O O O Si O Si O O O O Si O Si O Si O O O O O O O O O O O O O O O Hf Hf O O O O O Hf Hf Hf Hf O O O O O O O Hf O Hf Hf O Hf O Hf Hf O O O O O Hf O O O O O O Hf O O O Hf O O Hf Hf O Hf O O Hf O Hf Hf O Hf O O O O O O Hf Hf P O O O O O O O P O O O O La P O O O O O O P P P La O", "tags": "11011111001111111000010010000111011000100000100000101010101000101110011111122212122121211121221121222221222111211212211212111112221221221112221111111111111111111111111111", "positions_angstrom": [[0.931, 1.866, 11.32], [3.583, 5.283, 12.157], [5.498, 1.942, 7.695], [1.023, 10.405, 14.58], [9.455, 1.558, 14.745], [3.477, 7.457, 9.956], [2.325, 6.61, 9.287], [5.479, 5.922, 13.759], [8.62, 5.064, 6.595], [3.021, 6.167, 7.901], [4.232, 9.831, 10.454], [8.017, 7.686, 11.602], [4.742, 8.324, 10.389], [10.219, 0.415, 13.8], [0.549, 3.22, 16.078], [9.816, 5.522, 13.074], [4.013, 1.583, 14.799], [2.45, 4.68, 5.692], [6.457, 4.384, 7.924], [3.416, 8.642, 6.156], [3.221, 0.674, 7.335], [8.089, 5.964, 9.27], [1.993, 8.897, 6.952], [6.089, 3.212, 6.872], [0.93, 5.538, 12.702], [8.752, 9.887, 7.217], [2.376, 6.126, 6.386], [6.188, 8.374, 7.707], [5.011, 3.895, 5.869], [3.955, 1.785, 9.834], [2.043, 4.864, 11.699], [3.641, 0.695, 10.985], [9.232, 0.253, 5.918], [7.823, 6.155, 10.888], [9.627, 3.096, 15.22], [0.744, 7.982, 7.478], [3.233, 3.182, 7.688], [9.786, 8.64, 7.39], [1.023, 7.54, 9.01], [7.53, 5.58, 7.711], [8.826, 3.444, 6.496], [0.48, 1.343, 7.535], [0.002, 1.269, 5.975], [3.533, 9.895, 5.126], [1.848, 5.37, 10.184], [3.462, 3.5, 6.088], [7.404, 2.807, 6.025], [4.726, 8.61, 7.089], [8.807, 0.345, 8.536], [3.287, 2.171, 5.181], [7.074, 8.705, 13.942], [3.953, 1.818, 8.236], [1.738, 3.252, 11.69], [2.821, 0.724, 5.728], [6.297, 5.618, 11.202], [9.991, 2.781, 5.568], [5.025, 7.705, 11.85], [9.069, 2.975, 8.038], [8.457, 8.248, 13.103], [6.768, 6.92, 7.289], [9.789, 1.638, 8.595], [0.836, 6.633, 6.548], [5.114, 6.11, 12.24], [7.237, 9.408, 7.043], [5.455, 2.971, 13.315], [10.477, 1.965, 10.018], [8.942, 5.273, 11.716], [3.229, 7.18, 5.475], [1.272, 0.677, 5.214], [9.327, 9.635, 13.243], [9.62, 4.252, 14.093], [5.986, 8.345, 9.332], [3.773, 8.706, 20.908], [9.051, 5.452, 21.226], [8.939, 1.704, 21.194], [10.083, 5.324, 24.825], [2.026, 5.329, 24.864], [7.594, 3.581, 23.056], [2.449, 1.762, 19.572], [0.878, 0.074, 24.445], [1.143, 0.216, 19.187], [10.12, 3.573, 22.868], [2.027, 8.823, 24.864], [6.209, 8.956, 21.238], [4.827, 5.335, 24.806], [10.188, 10.462, 20.685], [3.458, 8.828, 23.33], [10.22, 3.539, 20.778], [2.566, 5.248, 19.457], [7.059, 7.43, 19.411], [4.829, 1.835, 24.808], [9.17, 8.725, 21.207], [10.12, 7.075, 22.868], [4.869, 7.08, 22.848], [3.711, 1.795, 21.234], [6.218, 1.956, 20.781], [8.711, 5.331, 23.352], [1.81, 7.054, 19.603], [8.71, 1.831, 23.352], [0.878, 7.076, 24.447], [7.596, 7.083, 23.057], [6.119, 0.083, 24.44], [4.828, 8.833, 24.804], [2.277, 9.028, 19.349], [0.879, 3.575, 24.447], [2.34, 0.075, 23.046], [4.868, 3.578, 22.852], [0.175, 6.348, 16.727], [3.27, 8.482, 17.496], [6.282, 5.198, 20.587], [6.12, 3.582, 24.439], [6.068, 3.775, 15.875], [6.351, 0.076, 19.058], [7.268, 5.333, 24.869], [8.719, 3.568, 19.42], [2.342, 3.578, 23.05], [10.083, 8.832, 24.824], [7.364, 9.082, 18.113], [8.854, 0.027, 19.068], [2.029, 1.825, 24.864], [4.216, 6.443, 16.343], [6.12, 7.083, 24.437], [1.051, 5.059, 20.785], [1.099, 8.959, 21.025], [5.375, 7.273, 20.751], [7.941, 5.601, 19.477], [3.651, 0.155, 19.219], [3.459, 1.828, 23.332], [7.27, 1.834, 24.874], [7.592, 0.085, 23.058], [5.024, 3.601, 20.815], [7.267, 8.834, 24.87], [3.458, 5.33, 23.332], [5.111, 0.028, 20.698], [2.339, 7.078, 23.045], [8.71, 8.834, 23.351], [4.315, 6.669, 18.871], [3.737, 5.354, 21.153], [0.963, 1.965, 20.919], [4.867, 0.081, 22.851], [10.087, 1.825, 24.821], [10.118, 0.072, 22.865], [0.102, 7.153, 20.86], [7.715, 1.66, 19.47], [6.3, 9.734, 14.855], [3.717, 3.489, 19.306], [1.051, 3.486, 18.685], [8.502, 3.373, 16.34], [2.326, 1.95, 17.282], [7.245, 5.062, 17.649], [0.627, 8.582, 17.957], [7.069, 9.999, 16.134], [4.399, 7.407, 17.462], [9.701, 6.756, 19.022], [4.36, 0.911, 12.419], [2.047, 0.696, 11.148], [2.517, 4.501, 17.03], [2.8, 10.361, 15.906], [1.598, 3.315, 17.217], [8.848, 8.109, 17.151], [6.277, 0.638, 14.007], [0.011, 1.376, 12.524], [6.766, 2.594, 17.92], [9.304, 6.962, 13.697], [4.846, 9.373, 15.002], [5.031, 1.596, 13.659], [7.102, 3.715, 16.943], [10.178, 7.439, 17.583], [4.207, 4.563, 14.923], [5.707, 8.167, 17.4]]}, "structure_after_r2SCAN": {"cell_angstrom": [10.5, 10.5, 30.0], "elements": "Si O O O O O Si O O O O O Si Si O Si O O O Si O O O Si O Si Si Si O O Si Si O Si Si Si O O O Si Si O Si O O Si O O O O O Si O Si O O O O Si O Si O Si O O O O O O O O O O O O O O O Hf Hf O O O O O Hf Hf Hf Hf O O O O O O O Hf O Hf Hf O Hf O Hf Hf O O O O O Hf O O O O O O Hf O O O Hf O O Hf Hf O Hf O O Hf O Hf Hf O Hf O O O O O O Hf Hf P O O O O O O O P O O O O La P O O O O O O P P P La O", "tags": "11011111001111111000010010000111011000100000100000101010101000101110011111122212122121211121221121222221222111211212211212111112221221221112221111111111111111111111111111", "positions_angstrom": [[0.933, 1.782, 11.282], [3.584, 5.178, 12.062], [5.498, 1.942, 7.695], [1.007, 10.225, 14.456], [9.335, 1.313, 14.609], [3.523, 7.195, 10.034], [2.3, 6.534, 9.289], [5.562, 5.678, 13.597], [8.62, 5.064, 6.595], [3.021, 6.167, 7.901], [4.031, 9.637, 10.221], [8.076, 7.555, 11.474], [4.718, 8.204, 10.353], [10.196, 0.232, 13.692], [0.583, 2.893, 15.751], [9.804, 5.335, 12.967], [4.032, 1.332, 14.619], [2.45, 4.68, 5.692], [6.457, 4.384, 7.924], [3.416, 8.642, 6.156], [3.221, 0.674, 7.335], [8.161, 5.923, 9.206], [1.993, 8.897, 6.952], [6.089, 3.212, 6.872], [0.919, 5.397, 12.625], [8.752, 9.887, 7.217], [2.376, 6.126, 6.386], [6.188, 8.374, 7.707], [5.011, 3.895, 5.869], [3.984, 1.684, 9.827], [2.04, 4.754, 11.622], [3.589, 0.508, 10.865], [9.232, 0.253, 5.918], [7.841, 6.044, 10.802], [9.599, 2.856, 15.019], [0.744, 7.982, 7.478], [3.233, 3.182, 7.688], [9.786, 8.64, 7.39], [1.056, 7.541, 9.013], [7.53, 5.58, 7.711], [8.826, 3.444, 6.496], [0.48, 1.343, 7.535], [0.002, 1.269, 5.975], [3.533, 9.895, 5.126], [1.775, 5.261, 10.115], [3.462, 3.5, 6.088], [7.404, 2.807, 6.025], [4.726, 8.61, 7.089], [8.807, 0.345, 8.536], [3.287, 2.171, 5.181], [7.091, 8.448, 13.773], [3.953, 1.818, 8.236], [1.785, 3.136, 11.653], [2.821, 0.724, 5.728], [6.284, 5.564, 11.033], [9.991, 2.781, 5.568], [5.054, 7.642, 11.834], [9.069, 2.975, 8.038], [8.498, 8.065, 12.98], [6.768, 6.92, 7.289], [9.789, 1.638, 8.595], [0.836, 6.633, 6.548], [5.13, 6.013, 12.127], [7.237, 9.408, 7.043], [5.414, 2.618, 12.961], [10.456, 1.968, 10.015], [8.921, 5.111, 11.612], [3.229, 7.18, 5.475], [1.272, 0.677, 5.214], [9.342, 9.454, 13.1], [9.591, 4.009, 13.896], [5.986, 8.302, 9.328], [3.602, 8.203, 20.595], [8.88, 4.912, 20.935], [8.782, 1.163, 20.884], [9.921, 4.78, 24.52], [1.864, 4.785, 24.559], [7.432, 3.037, 22.751], [2.296, 1.247, 19.275], [0.716, -0.47, 24.14], [0.979, -0.289, 18.895], [9.958, 3.029, 22.563], [1.865, 8.279, 24.56], [6.03, 8.428, 20.932], [4.665, 4.791, 24.501], [10.025, 9.924, 20.381], [3.296, 8.284, 23.025], [10.056, 3.026, 20.481], [2.405, 4.741, 19.163], [6.9, 6.894, 19.116], [4.667, 1.291, 24.503], [8.997, 8.179, 20.883], [9.958, 6.531, 22.563], [4.707, 6.536, 22.543], [3.551, 1.237, 20.928], [6.056, 1.477, 20.433], [8.549, 4.787, 23.047], [1.656, 6.531, 19.329], [8.548, 1.287, 23.047], [0.716, 6.532, 24.142], [7.434, 6.539, 22.752], [5.957, -0.461, 24.135], [4.666, 8.288, 24.499], [2.091, 8.509, 19.045], [0.717, 3.031, 24.142], [2.178, -0.469, 22.742], [4.706, 3.034, 22.547], [0.09, 5.873, 16.414], [3.041, 7.963, 17.17], [6.114, 4.694, 20.347], [5.958, 3.038, 24.134], [6.175, 3.233, 15.433], [6.197, -0.436, 18.797], [7.106, 4.789, 24.564], [8.549, 3.046, 19.129], [2.18, 3.034, 22.745], [9.921, 8.287, 24.519], [7.247, 8.57, 17.881], [8.698, -0.511, 18.768], [1.868, 1.28, 24.559], [4.164, 6.033, 16.039], [5.958, 6.539, 24.132], [0.889, 4.541, 20.503], [0.927, 8.429, 20.728], [5.203, 6.746, 20.454], [7.749, 5.058, 19.204], [3.487, -0.362, 18.857], [3.297, 1.284, 23.028], [7.108, 1.29, 24.569], [7.43, -0.46, 22.753], [4.866, 3.094, 20.528], [7.106, 8.29, 24.565], [3.296, 4.786, 23.027], [4.93, -0.499, 20.382], [2.177, 6.534, 22.74], [8.548, 8.29, 23.046], [4.154, 6.191, 18.567], [3.577, 4.838, 20.857], [0.814, 1.475, 20.608], [4.705, -0.463, 22.546], [9.926, 1.281, 24.516], [9.956, -0.473, 22.56], [-0.064, 6.612, 20.55], [7.563, 1.131, 19.154], [6.284, 9.438, 14.671], [3.565, 2.965, 19.038], [0.921, 3.056, 18.369], [8.567, 3.226, 16.2], [2.236, 1.535, 17.015], [6.865, 4.463, 17.478], [0.379, 8.047, 17.785], [7.012, 9.624, 15.98], [4.242, 6.972, 17.187], [9.538, 6.126, 18.71], [4.346, 0.481, 12.298], [2.003, 0.594, 11.03], [2.506, 4.087, 16.833], [2.829, 10.021, 15.702], [1.555, 2.92, 16.943], [8.658, 7.512, 16.87], [6.287, 0.361, 13.865], [0.03, 1.258, 12.476], [6.816, 1.932, 17.436], [9.313, 6.775, 13.592], [4.829, 9.063, 14.753], [5.028, 1.279, 13.462], [7.06, 3.204, 16.628], [10.004, 6.885, 17.31], [4.282, 4.209, 14.638], [5.491, 7.821, 17.193]]}, "run_times": ["melt and quench of 2 cells with the learned potential PET-MAD, 64 runs (170 atoms): 2,454 to 5,757 s each on 4 vCPUs (AMD EPYC, Intel Xeon).", "r²SCAN relaxation, 128 runs (170 atoms): 108 to 1,222 s each on 16 vCPUs (AMD EPYC, Intel Xeon).", "HSE06 single point, 4 runs (170 atoms): 408 to 921 s each on 16 vCPUs (AMD EPYC, Intel Xeon)."]}